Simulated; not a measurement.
{"formula": "Fe3B", "space_group": "Pnma", "property": "surface energy and work function", "of": {"face": "(0 1 0)", "termination": "Fe, with FeB at 1.31 Å beneath it as cut"}, "method": {"name": "r²SCAN on a slab", "program": "dft", "known_error": "In our r²SCAN tests on four faces of Fe and Ni, work functions were 0.25 to 1.0 eV too low, and Fe's mean surface energy matched measurement; other magnets' are untested."}, "notes": ["The slab was started in the crystal's magnetic order, and no other was tried at the face.", "The surface stress is rough: in our test on one face of a metal, it went from 0.8 to 1.9 N/m with the mesh and the thickness.", "The moments are sizes, for each element's outermost atoms, however deep those lie. Each is within a sphere whose radius is about 0.4 of its atom's shortest bond, so a change in that bond at the face changes the value by that alone.", "The cut breaks 59.0 Fe–Fe (2.42 to 2.65 Å) and 16.9 Fe–B (2.29 Å) bonds per nm², for the two new faces together.", "The slab is bare and stoichiometric. A learned potential (PET-OMat) chose its cut and starting positions, from which r²SCAN relaxed it. A reconstruction may have been missed, and no other thickness was tried.", "The remaining notes are on the crystal's structure and ground state.", "r²SCAN puts the magnetic metals Cr, Fe and Co too low in energy beside many of their compounds, so one that has been made can seem unstable, most of all where that element is among its competing phases.", "r²SCAN can give a metal moments that are too large, or that the real one lacks, and can choose the wrong order."], "values": {"surface_energy_J_per_m2": 2.98, "work_function_eV": 3.66, "tensile_surface_stress_averaged_over_directions_N_per_m": 2.4, "outer_atoms_move_out_from_slab_middle_A": {"Fe": -0.12}, "moment_within_spheres_of_topmost_atoms_μB": {"Fe": 2.73}, "their_moment_within_spheres_in_the_crystal_μB": {"Fe": 2.39}}, "structure": {"cell": {"a": 5.491, "b": 6.702, "c": 4.322}, "sites": [["Fe", "4c", 0.0196, 0.25, 0.1088], ["Fe", "8d", 0.1761, 0.0552, 0.6459], ["B", "4c", 0.386, 0.25, 0.9209]], "relaxed_in": "r²SCAN", "starting_structure": "a calculated one from the Materials Project", "slab": {"atoms": 32, "thickness_A": 13.4, "surface_cell": {"a": 4.32, "b": 5.49, "gamma": 90.0}}}, "ground_state": {"method": "r²SCAN", "program": "dft", "energy_above_hull_meV_per_atom": 21, "magnetic_order": "ferromagnetic"}, "run_times": {"this_property": ["The learned potential PET-OMat, first guess at the structure, which DFT may not use (16 atoms): 7 s on 4 vCPUs (AMD EPYC).", "The learned potential PET-OMat, screening and relaxations of candidate slabs, 4 runs (at most 96 atoms): from 45 s (1 face) to 2.5 min (12 faces) on 16 vCPUs (AMD EPYC), summing to 5.3 min.", "r²SCAN relaxation in a fixed cell, 3 runs (spin-polarised, cell with vacuum): from 73 s (32 atoms, 63 k-points, 6 steps) to 2.5 min (48 atoms, 45 k-points, 5 steps) on 16 vCPUs, summing to 5.1 min.", "r²SCAN single point, 6 runs (spin-polarised): from 33 s (16 atoms, 1,404 k-points) to 3.1 min (48 atoms, 91 k-points, cell with vacuum) on 16 vCPUs, summing to 8.5 min.", "Together these used 5.1 vCPU-hours.", "These runs were for 3 cuts of its faces together."]}}